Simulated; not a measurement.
{"formula": "CsGeCl3", "space_group": "R3m", "property": "lattice thermal conductivity", "of": {"temperature_K": 600}, "method": {"name": "the phonons' Boltzmann equation with three-phonon, four-phonon and isotope scattering, and wave-like tunnelling between branches, on forces from r²SCAN+rVV10", "program": "The DFT code, phono3py 4.13 and FourPhonon 1.3, with our own scripts for the force constants", "known_error": "In our tests near 300 K, some in PBEsol, crystals that were too anharmonic for this method or had imaginary modes came out at 0.3 to 4 times the measured value."}, "notes": ["The crystal is taken as perfectly ordered, and any mixing of its elements on one kind of site, as in a solid solution, would usually lower the conductivity, and greatly if their masses differ widely.", "Wavevectors q are in the reciprocal axes of the conventional cell.", "The remaining notes are on the crystal's structure and ground state.", "The gap of a halide in r²SCAN+rVV10 is typically 25 to 35% too narrow, by our tests."], "caution": "Some of these results are doubtful; see the notes after them.", "values": {"conductivity_W_per_m_K": null}, "structure": {"cell": {"a": 7.573, "c": 9.294}, "sites": [["Cs", "3a", 0, 0, 0], ["Ge", "3a", 0, 0, 0.4859], ["Cl", "9b", 0.1534, 0.8466, 0.3485]], "relaxed_in": "r²SCAN+rVV10", "starting_structure": "a calculated one from the Materials Project"}, "ground_state": {"method": "r²SCAN+rVV10", "program": "dft", "energy_above_hull_meV_per_atom": 0, "magnetic_order": "none"}, "notes_on_the_results": {"notes": ["The conductivity isn't settled, since in displacements as large as thermal motion's at 600 K the cubic forces are 35.9% of the harmonic ones, and we trust force constants of the lattice at rest only up to 30%. The fitted force constants give no imaginary phonon.", "Its phonons' widths are on average 45.8% of their frequencies, counting none as over 100%, where we trust this perturbation theory only up to 8%. Without four-phonon scattering, whose calculated rates are unsure once they are so high, the mean width would be 17.6%. The solution itself came to 0.30 W/(m K), as a mean over directions. That and the figures below may be far off, and count as no values. In our tests, crystals that were too anharmonic mostly came out at 0.4 to 0.9 times their measured conductivities, but CuI at 4 times. The force constants were fitted to the forces in 166 randomly displaced supercells, with Born charges found by perturbation theory with r²SCAN.", "By direction, the solution came to 0.31 W/(m K) in the plane of a and b, and 0.30 along c.", "The heat capacity is 1.33 MJ/(m³ K). In displacements as large as classical thermal motion's, the cubic forces are 36% of the harmonic ones. The strongest bonds set that figure, which says little of a loosely held atom. Over all the modes, most of which carry little heat, the phonons' widths are on average 45.8% of their frequencies, and would be 17.6% without four-phonon scattering. Four-phonon collisions make 45% of the scattering of those that carry the heat.", "Half of the heat is carried by phonons below 126 cm⁻¹, and nine tenths below 238, in a spectrum that reaches 302 and whose widest gap runs from 161 to 187. Half is carried by free paths of over 0.54 nm, in modes that hold 5.3% of the heat capacity. Half is carried by phonons that are faster than 2.0 km/s, and half by those that live longer than 0.19 ps. These medians follow whichever modes still carry the heat, so more scattering can raise them.", "By frequency, in steps of 25 cm⁻¹ from zero, the shares of the heat are 22, 14, 4, 7, 3, 4, 2, 2, 22 and 17%, with 4% above 250. By branch, counted from the lowest at each wavevector, the first 6 carry 11, 12, 11, 2, 2 and 2%, and the other 9 together 61%.", "These are the 8 modes with the largest shares of the heat on this mesh of 3,267 wavevectors, each with its number of equivalent wavevectors, its frequency, speed and lifetime, and their joint share: branch 3 at q = (1/11, 0, 0), ×6, 13 cm⁻¹, 2.8 km/s, 3.6 ps, 2.2%; branch 2 at q = (1/11, 0, 0), ×6, 8 cm⁻¹, 2.1 km/s, 4.3 ps, 1.4%; branch 2 at q = (0, 1/11, 1/9), ×6, 12 cm⁻¹, 1.9 km/s, 5.2 ps, 1.2%; branch 3 at q = (1/11, 0, 1/9), ×6, 20 cm⁻¹, 2.9 km/s, 2.1 ps, 1.1%; branch 1 at q = (1/11, 0, 0), ×6, 7 cm⁻¹, 1.7 km/s, 4.6 ps, 1.0%; branch 3 at q = (1/11, 1/11, 1/9), ×12, 26 cm⁻¹, 2.5 km/s, 1.4 ps, 1.0%; branch 3 at q = (0, 1/11, 1/9), ×6, 17 cm⁻¹, 2.7 km/s, 1.9 ps, 0.9%; branch 1 at q = (0, 0, 1/9), ×2, 8 cm⁻¹, 2.0 km/s, 8.6 ps, 0.8%. The modes nearest Γ also stand for the longer waves that the mesh misses, so their shares, and those of the lowest frequencies, depend on the mesh. The four-phonon rates are sampled at random, so the lifetime and share of a mode that is scattered mostly that way can be far off.", "It would be 46% higher without four-phonon scattering, the same with one isotope of each element, and the same by relaxation times, which treat every collision as resisting the flow. Tunnelling between modes gives 59% of it, or 0.18 W/(m K), which is left out of the shares of the heat above. Our own correction for the longest sound waves, which phono3py's mesh samples poorly, gives 2% of the conductivity. In grains of 100 nm, whose walls scatter every phonon, it is 0.30 W/(m K), or 100% as much. Of the heat in those grains, tunnelling aside, half is carried below 129 cm⁻¹ and nine tenths below 238, and the lowest three branches carry 33%. With the bulk crystal's tunnelling, the conductivity within such a grain is 0.30 W/(m K) along a, 0.30 along b and 0.29 along c. Tunnelling isn't calculated again for the mean values without four-phonon scattering, with one isotope of each element and in grains, but is held at 0.18 W/(m K).", "By the fitted force constants, the lowest optical mode at Γ is 48 cm⁻¹, moving the atoms mostly along c, with 57% of its kinetic energy on Cs, 24% on Cl and 19% on Ge; and the lowest mode of the waves that double the cell, at q = (0, 0, 3/2), is 26 cm⁻¹, with 99% of its kinetic energy on Cl. Under 40 cm⁻¹ the fit can be off by tens of cm⁻¹, and can hide a weak instability.", "At 600 K its phonons are strongly damped. Heat then also shifts their frequencies, which is left out, and can change the value by a third or more.", "A separate calculation of its harmonic spectrum, by frozen waves, found no imaginary mode at its own wavevectors."]}, "run_times": {"this_property": ["Drawing of randomly displaced supercells: 1 s on 4 vCPUs (AMD EPYC).", "r²SCAN+rVV10 single point, 110 runs: from 5 s (30 atoms, 9 k-points) to 18 s (30 atoms, 18 k-points) on 16 vCPUs (AMD EPYC), summing to 18 min.", "r²SCAN+rVV10 single point, 60 runs: from 10 s (20 atoms, 12 k-points) to 29 s (25 atoms, 9 k-points) on 4 vCPUs (AMD EPYC), summing to 19 min.", "r²SCAN DFPT permittivity and Born charges with their ground state (5 atoms, 108 k-points, 500-point k-mesh for the density and further k-points of its own for the field's response): 58 s on 4 vCPUs (AMD EPYC).", "phono3py and FourPhonon, phonon Boltzmann transport with three-phonon scattering and randomly sampled four-phonon processes, after a fit of force constants to given forces (5 atoms, 3,267 three-phonon q-points): 4.4 min on 16 vCPUs (Intel Xeon).", "Together these used 7.2 vCPU-hours."]}}